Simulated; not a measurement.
{"formula": "Gd2Zn(SO4)2(TeO3)2", "space_group": "P-1", "property": "Bader charges", "method": {"name": "r²SCAN, with Bader's analysis of the density", "program": "our DFT code", "known_error": "In our tests on over 100 crystals, our DFT code's and VASP's mean charges of an element differed by 0.01 e in the median, and by about 0.3 e at most, in perchlorates, where our DFT code's match a calculation with all the electrons."}, "notes": ["Sites are numbered by element in the order of the structure's list, and are given only where an element's atoms differ by 0.05 e or more.", "A Bader charge is not an oxidation state: in a salt it's usually smaller, and in an alloy it also counts how the atoms share the space.", "Our own script averages the atoms' charges, and gives any maximum of the density on a bond between two like atoms of a non-metal or metalloid to those atoms.", "The values leave out spin–orbit coupling.", "The remaining notes are on the crystal's structure and ground state.", "The gap in r²SCAN is typically 20 to 30% too narrow, by our tests.", "With spin–orbit coupling a gap in r²SCAN is usually too narrow, so it needn't be nearer the real one than the gap without.", "r²SCAN can choose the wrong magnetic order, or give one to a crystal that really has none."], "caution": "The crystal's structure or ground state is in some doubt; see the notes after the results.", "values": {"mean_charges_e": {"Gd": 2.29, "Zn": 1.42, "Te": 2.41, "S": 4.09, "O": -1.36}, "charges_of_unlike_sites_e": {"O1": -1.42, "O2": -1.42, "O3": -1.43, "O4": -1.26, "O5": -1.27, "O6": -1.27, "O7": -1.44}, "mean_basin_volumes_Å3": {"Gd": 14.3, "Zn": 8.5, "Te": 19.2, "S": 3.5, "O": 15.0}}, "structure": {"cell": {"a": 5.286, "b": 7.879, "c": 8.147, "alpha": 64.13, "beta": 73.21, "gamma": 85.59}, "sites": [["Gd", "2i", 0.0813, 0.2516, 0.5167], ["Zn", "1a", 0, 0, 0], ["Te", "2i", 0.4837, 0.7293, 0.1587], ["S", "2i", 0.2363, 0.7526, 0.7522], ["O", "2i", 0.1057, 0.5912, 0.7567], ["O", "2i", 0.1281, 0.7721, 0.9303], ["O", "2i", 0.1798, 0.9218, 0.589], ["O", "2i", 0.2503, 0.924, 0.1638], ["O", "2i", 0.253, 0.5627, 0.3921], ["O", "2i", 0.2801, 0.1923, 0.7512], ["O", "2i", 0.4764, 0.2688, 0.281]], "relaxed_in": "r²SCAN", "starting_structure": "a calculated one from the Materials Project"}, "ground_state": {"method": "r²SCAN", "program": "our DFT code", "energy_above_hull_meV_per_atom": 0, "magnetic_order": "ferromagnetic", "kind_of_order_is_decided_in_this_method": false}, "notes_on_the_results": {"notes": ["The remaining notes are on the crystal's structure and ground state.", "The magnetic order is undecided, since the lowest states are too close to rank with confidence."]}, "run_times": {"this_property": ["Our DFT code, r²SCAN single point with Bader charges (21 atoms, 140 k-points, spin-polarised): 73 s on 16 vCPUs (AMD EPYC)."]}}